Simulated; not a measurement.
{"formula": "YInTeO6", "space_group": "P312", "property": "electronic permittivity and Born charges", "method": {"name": "HSE06 perturbation theory, with the ions held, on the structure from r²SCAN", "program": "dft", "known_error": "In our tests of HSE06 on 19 crystals without moments, the electronic permittivity was typically 2% from the measured one, and at worst 35% too low."}, "notes": ["The indices and the reflectance, at normal incidence, hold well below the gap and above the vibrations, and the polarisability is by Clausius and Mossotti's relation. A single permittivity is a mean over directions, and the single index and the reflectance follow from the mean electronic permittivity. The principal indices are listed lowest first, and the birefringence is their spread.", "Tensors have x along a and y in the plane of a and b, and a Born tensor is that of the atom at its site's listed position, with a row for each direction of the field.", "The structure's stability wasn't tested in HSE06.", "The values leave out spin–orbit coupling.", "The remaining notes are on the crystal's structure and ground state.", "The gap in r²SCAN is typically 20 to 30% too narrow, by our tests."], "values": {"electronic_permittivity": 3.54, "refractive_index": 1.88, "principal_refractive_indices": [1.813, 1.913, 1.913], "birefringence": 0.1, "reflectance_below_the_gap": 0.093, "electronic_polarisability_Å3_per_formula_unit": 13.0, "electronic_permittivity_tensor": [[3.66, 0, 0], [0, 3.66, 0], [0, 0, 3.29]], "born_charges_e": [{"site": "Y", "mean": 4.18, "tensor": [[3.99, 0, 0], [0, 3.99, 0], [0, 0, 4.56]]}, {"site": "In", "mean": 3.21, "tensor": [[3.66, 0, 0], [0, 3.66, 0], [0, 0, 2.32]]}, {"site": "Te", "mean": 5.06, "tensor": [[5.4, 0, 0], [0, 5.4, 0], [0, 0, 4.39]]}, {"site": "O", "mean": -2.08, "tensor": [[-2.11, -0.22, 0.67], [-0.23, -2.24, 0.21], [0.78, 0.2, -1.88]]}]}, "structure": {"cell": {"a": 5.337, "c": 4.815}, "sites": [["Y", "1a", 0, 0, 0], ["In", "1d", "1/3", "2/3", 0.5], ["Te", "1f", "2/3", "1/3", 0.5], ["O", "6l", 0.3691, 0.0316, 0.7257]], "relaxed_in": "r²SCAN", "starting_structure": "a calculated one from the Alexandria database"}, "ground_state": {"method": "r²SCAN", "program": "dft", "energy_above_hull_meV_per_atom": 41, "magnetic_order": "none"}, "run_times": {"this_property": ["HSE06 single point (9 atoms, 3×3×3 k-mesh): 9 s on 16 vCPUs (Intel Xeon).", "HSE06 DFPT permittivity and Born charges with their ground state (9 atoms, 3×3×3 k-mesh, further k-points of its own for the field's response): 34 s on 16 vCPUs (Intel Xeon).", "Together these used 11 vCPU-minutes."]}}